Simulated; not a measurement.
{"formula": "Ca5Ag3", "space_group": "I4/mcm", "property": "surface energy and work function", "of": {"face": "(0 0 1)", "termination": "half a plane of Ag, with 2 Ca at 1.57 Å beneath it as cut"}, "method": {"name": "r²SCAN on a slab", "program": "dft", "known_error": "In our r²SCAN tests, work functions were 0.2 eV too low on average and up to 0.7 (37 faces of 16 crystals), and five elements' mean surface energies within 21% of measurement; compounds' are untested."}, "notes": ["The surface stress is rough: in our test on one face of a metal, it went from 0.8 to 1.9 N/m with the mesh and the thickness.", "The cut leaves half of one plane on each side, and a face that ends in a whole plane can have very different values.", "The cut breaks 15.8 Ca–Ag (3.35 to 3.74 Å) and 6.3 Ca–Ca (3.63 Å) bonds per nm², for the two new faces together.", "The slab is bare and stoichiometric. A learned potential (PET-OMat) chose its cut and starting positions, from which r²SCAN relaxed it. A reconstruction may have been missed, and no other thickness was tried."], "values": {"surface_energy_J_per_m2": 0.56, "work_function_eV": 3.06, "tensile_surface_stress_averaged_over_directions_N_per_m": -0.2, "outer_atoms_move_out_from_slab_middle_A": {"Ag": -0.66}}, "structure": {"cell": {"a": 7.951, "c": 14.966}, "sites": [["Ca", "4c", 0, 0, 0], ["Ca", "16l", 0.1692, 0.6692, 0.1451], ["Ag", "4a", 0, 0, 0.25], ["Ag", "8h", 0.3752, 0.8752, 0]], "relaxed_in": "r²SCAN", "starting_structure": "a measured one from the Crystallography Open Database", "slab": {"atoms": 32, "thickness_A": 15.0, "surface_cell": {"a": 7.95, "b": 7.95, "gamma": 90.0}}}, "ground_state": {"method": "r²SCAN", "program": "dft", "energy_above_hull_meV_per_atom": 0, "magnetic_order": "none"}, "notes_on_the_results": {"notes": ["Another cut of this face gives 0.56 J/m², as the mean of its two sides."]}, "run_times": {"this_property": ["The learned potential PET-OMat, first guess at the structure, which DFT may not use (16 atoms): 10 s on 4 vCPUs (AMD EPYC).", "The learned potential PET-OMat, screening and relaxations of candidate slabs, 3 runs (at most 112 atoms): from 57 s (1 face) to 4.2 min (13 faces) on 16 vCPUs (AMD EPYC), summing to 6.1 min.", "r²SCAN relaxation in a fixed cell, 7 runs (cell with vacuum): from 41 s (32 atoms, 25 k-points, 4 steps) to 4.8 min (64 atoms, 12 k-points, 5 steps) on 16 vCPUs (Intel Xeon), summing to 13 min.", "r²SCAN single point, 11 runs: from 28 s (32 atoms, 36 k-points, cell with vacuum) to 3.0 min (32 atoms, 42 k-points, cell with vacuum) on 16 vCPUs, summing to 13 min.", "Together these used 8.6 vCPU-hours.", "These runs were for 7 cuts of its faces together."]}}